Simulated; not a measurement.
{"formula": "Ti5TaOs4", "space_group": "P4/mmm", "property": "optical response and colour of a metal", "method": {"name": "r²SCAN", "program": "dft", "known_error": "In our tests on 21 metals, its reflectance near 633 nm missed the measured one by 4 percentage points in the median, but by 19 to 28 in copper, TiN and AuAl₂, and in an earlier test by 38 in VN."}, "notes": ["The spectrum is that of independent particles, without local fields or spin–orbit coupling. The free electrons' damping isn't calculated, but taken as 0.1 eV. The transitions between bands are smeared by 0.1 eV, and their lifetimes, which would smooth peaks and dips, are left out.", "A reflectance is a flat surface's at normal incidence, and the colour is that of its mirror reflection in daylight. They and ε are means over polarisations. The film is free-standing and has that mean ε, and the sunlight is AM1.5G. The sphere is far smaller than the wavelength, and a value for a range is a mean over photon energy.", "The lowest plasmon is taken as the first energy at which ε₁ rises through zero with an ε₂ under 2, or under 5 if that zero is sharp. The strongest peak of energy loss can lie far higher. Over 8 eV ε₁ often grazes zero, so the plasmon can be many eV wide, and another zero could have counted. Its energy hasn't been tested against measurement."], "values": {"unscreened_plasma_energy_of_free_electrons_eV": 3.99, "least_unscreened_plasma_energy_over_polarisations_eV": 2.88, "polarisation_of_plasmon_and_onset": "across c", "lowest_plasmon_eV": 12.39, "interband_onset_eV": null, "reflectance_percent": {"450 nm": 60, "550 nm": 56, "633 nm": 53, "650 nm": 52}, "permittivity_at_633_nm": {"ε1": 23, "ε2": 25}, "interband_ε2": {"0.5 eV": 42, "0.75 eV": 25, "1 eV": 21, "1.25 eV": 20, "1.5 eV": 21, "2 eV": 26, "3 eV": 32, "5 eV": 15}, "colour_CIELAB": {"L*": 79, "a*": 0, "b*": -4, "C*": 4}, "sunlight_absorbed_by_an_opaque_piece_percent": 45, "daylight_through_a_10_nm_film_percent": 13, "width_of_hyperbolic_range_eV": 0.0, "absorption_of_a_small_sphere_in_water_um2_per_um3": {"400 to 700 nm": 6.2, "700 to 1350 nm": 3.8}, "mean_interband_ε2_from_800_to_2500_nm": 24}, "structure": {"cell": {"a": 3.081, "c": 15.963}, "sites": [["Ti", "1a", 0, 0, 0], ["Ti", "2g", 0, 0, 0.1931], ["Ti", "2g", 0, 0, 0.385], ["Ta", "1d", 0.5, 0.5, 0.5], ["Os", "2h", 0.5, 0.5, 0.0966], ["Os", "2h", 0.5, 0.5, 0.2902]], "relaxed_in": "r²SCAN", "starting_structure": "a calculated one from the Alexandria database"}, "ground_state": {"method": "r²SCAN", "program": "dft", "energy_above_hull_meV_per_atom": 16, "magnetic_order": "none"}, "notes_on_the_results": {"notes": ["The free electrons' plasma energy is 3.99 eV (4.4 across c and 2.9 along c). The plasmon is given for light polarised across c, where the crystal conducts best. That polarisation's ε₁ first rises through zero at 0.90 eV, but with an ε₂ of 21 that is too damped to count as a plasmon. The lowest zero that is sharp, or has little loss, is the plasmon at 12.39 eV.", "Up to 8 eV, the mean ε₂ of the transitions between bands has a local peak of 36 at 2.7 eV. For light polarised across c, the ε₂ of the transitions between bands is already over 1 at 0.3 eV, the lowest energy that is looked at, so no onset is given. A clear window, in which it stays under 1 just above the plasmon, is looked for only where the plasmon lies under 5 eV.", "Between 0.5 and 5 eV, a small sphere of it in water absorbs with its most prominent peak at 1.28 eV, where its cross-section for each volume is 4.4 μm² per μm³ and ε is 8.3 + 18i for the polarisation that absorbs most. By 5 eV that cross-section has risen further, to 32. The sphere's plasmon needs ε₁ near −3.5 and a small ε₂.", "From 0.66 eV to 0.89 eV, ε₁ is negative for one polarisation and positive for another, and that is the widest of several such stretches. But to count as hyperbolic it has to be larger in size than ε₂ in both, and no such range is 0.05 eV wide. Within that stretch it comes nearest at 0.83 eV, where ε is −6.7 + 23i across c and 8.2 + 28i along c."]}, "run_times": {"this_property": ["r²SCAN single point with independent-particle optics (10 atoms, 392 k-points, 167 bands, k·p interpolation between the k-points): 3.8 min on 4 vCPUs (Intel Xeon)."]}}